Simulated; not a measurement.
{"formula": "AgIn2SbO6", "space_group": "R3", "property": "band gap under pressure", "method": {"name": "r²SCAN, from cells of slightly less and more volume with the shape and atoms relaxed, at 0 K", "program": "dft", "known_error": "In our tests of r²SCAN on nine mostly stiff crystals without moments, the gap's dE/d ln V was on average 1.0 eV from the measured one and its dE/dP 7 meV per GPa, though a soft crystal's error per GPa can be many times that."}, "notes": ["The slopes leave out spin–orbit coupling, which can change them.", "The remaining notes are on the crystal's structure and ground state.", "r²SCAN puts Cu's and Ag's filled d levels too high, so such a compound's gap is typically 0.8 to 1.5 eV too narrow, and can close."], "values": {"gap_slope_with_pressure_meV_per_GPa": 18.9, "gap_slope_with_log_volume_eV": -2.64, "least_direct_gap_slope_with_log_volume_eV": -2.46, "hydrostatic_bulk_modulus_GPa": 140}, "structure": {"cell": {"a": 5.526, "c": 14.791}, "sites": [["Ag", "3a", 0, 0, 0], ["In", "3a", 0, 0, 0.2295], ["In", "3a", 0, 0, 0.7444], ["Sb", "3a", 0, 0, 0.5409], ["O", "9b", 0.0205, 0.346, 0.1433], ["O", "9b", 0.0845, 0.7122, 0.2973]], "relaxed_in": "r²SCAN", "starting_structure": "a calculated one from the Alexandria database"}, "ground_state": {"method": "r²SCAN", "program": "dft", "energy_above_hull_meV_per_atom": 66, "band_gap_eV": 0.43, "band_gap_with_spin_orbit_eV": 0.36, "magnetic_order": "none"}, "notes_on_the_results": {"notes": ["With 2% less and more volume (steps of 0.02 in ln V), and the shape and atoms relaxed, the pressure changes by +2.91 and −2.67 GPa, which is a bulk modulus of 140 GPa. Each 1% of volume changes a by 0.23% and c by 0.54%.", "The r²SCAN gap changes by +54 meV when squeezed and by −51 meV when stretched, so dE/d ln V is −2.64 eV and dE/dP is 18.9 meV per GPa.", "The least direct gap changes by +52 meV when squeezed and by −47 meV when stretched, so its dE/d ln V is −2.46 eV and its dE/dP is 17.7 meV per GPa."]}, "run_times": {"this_property": ["r²SCAN relaxation in a fixed cell, 5 runs (10 atoms, 7×7×7 k-mesh): from 13 s (3 steps) to 29 s (5 steps) on 16 vCPUs (AMD EPYC), summing to 86 s.", "r²SCAN single point with band energies, 3 runs (10 atoms, bands at 53 k-points): from 16 s (196 k-points) to 17 s (6×6×6 k-mesh) on 4 vCPUs (AMD EPYC), summing to 50 s.", "Together these used 26 vCPU-minutes."]}}